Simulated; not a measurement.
{"material": "amorphous Ti₃₈Nb₂₉Si₁₇Al₁₆ oxide", "nominal_atomic_percent": {"Al": 5.22, "Nb": 9.46, "O": 67.37, "Si": 5.55, "Ti": 12.4}, "how_its_cells_were_made": "The learned potential PET-MAD-S 1.6 cooled 6 melts of about 100 atoms (starting temperature 3400 to 4000 K) at 75 to 89 K/ps, with its pressure corrected to DFT's, to 45% of their starting temperature, and then to 300 K in a few ps. VASP, in r²SCAN+rVV10 without spin, then relaxed each glass's atoms and volume at 0 K. Springs kept the hot anions from pairing. So fast a quench leaves more disorder than a real glass has, and the composition may really crystallise or unmix.", "cell": "Number 4 of 6. One cell's values scatter about the glass's.", "atoms_in_the_cell": {"Al": 5, "Nb": 9, "O": 66, "Si": 5, "Ti": 13}, "structure": {"method": "A learned potential's quench, last relaxed in r²SCAN+rVV10 by our DFT code.", "cubic_cell_side_angstrom": 10.854, "positions_angstrom": {"Al": [[5.42, 8.6, 3.36], [4.04, 9.92, 5.33], [8.45, 3.53, 8.25], [7.83, 7.43, 2.13], [2.91, 10.7, 2.57]], "Nb": [[9.84, 9.06, 10.45], [3.89, 5.28, 0.5], [1.81, 7.03, 8.82], [0.67, 9.82, 6.62], [3.68, 10.06, 10.06], [10.05, 1.31, 10.41], [7.26, 7.98, 5.61], [3.02, 1.08, 7.23], [10.64, 2.54, 6.28]], "O": [[2.67, 7.11, 5.27], [6.71, 7.12, 3.81], [3.28, 3.51, 0.55], [2.05, 5.28, 9.7], [10.42, 1.61, 1.36], [7.0, 0.28, 2.02], [4.98, 8.41, 5.41], [3.86, 2.38, 8.26], [5.57, 2.26, 0.73], [10.06, 1.76, 4.7], [8.25, 5.47, 8.3], [3.47, 1.04, 10.46], [6.45, 8.58, 1.89], [0.68, 2.55, 9.96], [1.13, 2.66, 3.23], [4.47, 0.51, 6.21], [4.8, 9.68, 8.5], [9.22, 7.91, 3.14], [10.69, 9.17, 5.14], [6.37, 7.6, 8.98], [9.19, 8.14, 8.86], [6.64, 3.74, 8.56], [1.33, 7.96, 2.89], [7.47, 4.74, 4.68], [7.02, 9.64, 4.27], [2.37, 10.68, 8.41], [8.05, 5.75, 1.72], [7.04, 9.26, 7.01], [3.51, 1.41, 2.18], [1.91, 5.09, 3.4], [10.85, 9.19, 1.3], [7.54, 1.49, 3.99], [6.01, 3.33, 3.31], [8.34, 8.27, 0.54], [0.72, 8.27, 7.7], [4.19, 10.0, 3.58], [2.66, 9.75, 1.07], [0.17, 5.91, 8.31], [8.85, 10.68, 0.32], [8.49, 2.84, 6.56], [10.0, 4.68, 0.08], [5.19, 9.95, 0.21], [0.45, 7.65, 10.39], [7.21, 10.01, 9.53], [4.16, 7.46, 2.95], [10.75, 10.55, 9.62], [5.1, 5.27, 1.84], [10.21, 4.57, 2.73], [3.27, 7.08, 7.71], [6.33, 6.69, 6.61], [5.05, 5.58, 9.94], [5.76, 2.83, 5.99], [0.19, 4.1, 5.23], [10.64, 0.55, 6.99], [2.77, 8.26, 10.01], [4.64, 5.44, 4.75], [2.34, 10.15, 5.83], [2.58, 6.52, 1.16], [8.24, 3.2, 1.52], [9.36, 10.59, 3.2], [1.71, 2.18, 6.43], [1.25, 10.73, 3.22], [10.3, 3.6, 7.99], [8.91, 7.33, 6.11], [4.75, 5.14, 7.4], [8.75, 2.27, 9.53]], "Si": [[9.14, 4.58, 1.5], [7.78, 10.83, 3.46], [3.95, 2.04, 0.8], [6.35, 9.16, 8.48], [0.64, 4.15, 3.64]], "Ti": [[4.23, 6.69, 6.1], [1.65, 8.18, 0.94], [0.38, 4.28, 9.6], [7.08, 9.82, 0.54], [6.79, 2.28, 2.07], [5.97, 5.24, 3.6], [2.63, 6.77, 3.48], [6.25, 5.88, 8.48], [5.2, 3.41, 7.57], [10.56, 9.01, 3.24], [9.49, 6.77, 7.81], [7.3, 3.02, 5.1], [0.05, 1.24, 3.1]]}}, "density": {"method": "The volume that VASP's r²SCAN+rVV10 gave after the learned potential's quench.", "known_error": "It was 4% from the measured density (root mean square) in 45 oxide glasses and dense films.", "g_per_cm3": 3.62}, "thermal_conductivity": {"method": "Calculated by the harmonic theory of Allen and Feldman, in r²SCAN+rVV10 without spin, by our plane-wave PAW DFT code. That relaxed the cell's atoms again at its volume, to 0.003 eV/Å, and found its force constants by perturbation theory, at 500 eV and Γ. They were interpolated to 4×4×4 wavevectors, with the long-ranged forces of the Born charges. A mode's diffusivity sums its couplings to the others by the heat flux, and we gave that sum's delta function a Gaussian's standard deviation of 1.3 meV, which is four spacings of the lower half of the modes. The modes have Bose–Einstein statistics, and the structure is frozen at every temperature. Anharmonicity, the long free paths of sound waves, any electrons' heat and a film's interfaces are left out.", "known_error": "It usually reads low, and it failed its check on films. For about 55 bulk oxide glasses at room temperature, it gave a median 0.8 of the measured value, and 0.65 to 1.1 for eight in ten. About a quarter of those were measured as diffusivities, which we multiplied by our own heat capacities. For 19 oxide and nitride films the median was 0.8 too, but that range was 0.5 to 1.6, and it predicted the changes between one laboratory's films no better than assuming none. In–Zn and In–Ga–Zn oxides read 0.45 to 0.75, and no oxide of Hf or Zr could be checked. Other temperatures are nearly unchecked, and the cold values can be much lower still, as Si₃N₄'s was at 100 K.", "at_300_k_w_per_m_k": 0.93, "along_x_y_and_z_at_300_k_w_per_m_k": [0.875, 0.954, 0.959], "by_temperature_w_per_m_k": {"100 K": 0.437, "150 K": 0.623, "200 K": 0.757, "250 K": 0.856, "300 K": 0.93, "400 K": 1.03, "500 K": 1.09, "600 K": 1.12}}, "dielectric_response": {"method": "Perturbation theory in r²SCAN+rVV10 by our DFT code, on a shifted 2×2×2 mesh, with the ions' part from the harmonic modes at Γ. One soft mode can dominate that part in a cell.", "known_error": "These weren't themselves checked against measurements. In 356 oxide cells both constants were a median 2% above those of a method in VASP, whose static constant erred by about 25% against measured oxides. That one was 1.6 to 1.8 times too high for five of nine films with much La or Zr, and only 0.4 to 0.6 of the four highest measured constants, those of Nb₂O₅, SrTa₂O₆, LaLuO₃ and a bismuth borate.", "electronic_dielectric_constant": 4.08, "static_dielectric_constant": 16.7, "mean_born_charges_e": {"Al": 3.19, "Nb": 5.92, "O": -2.29, "Si": 3.92, "Ti": 4.79}}, "run_times": ["r²SCAN+rVV10 relaxation, perturbation theory with a field and Allen–Feldman sums in our DFT code (98 atoms): 350 s on 16 vCPUs (AMD EPYC)."]}